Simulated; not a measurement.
{"formula": "MnPd2Cu", "space_group": "Fm-3m", "property": "optical response and colour of a metal", "method": {"name": "r²SCAN", "program": "dft", "known_error": "In our tests on 21 metals, its reflectance near 633 nm missed the measured one by 4 percentage points in the median, but by 19 to 28 in copper, TiN and AuAl₂, and in an earlier test by 38 in VN."}, "notes": ["The spectrum is that of independent particles, without local fields or spin–orbit coupling. The free electrons' damping isn't calculated, but taken as 0.1 eV. The transitions between bands are smeared by 0.1 eV, and their lifetimes, which would smooth peaks and dips, are left out.", "A reflectance is a flat surface's at normal incidence, and the colour is that of its mirror reflection in daylight. They and ε are means over polarisations. The film is free-standing and has that mean ε, and the sunlight is AM1.5G. The sphere is far smaller than the wavelength, and a value for a range is a mean over photon energy. The dip is the lowest clear local minimum from 390 to 750 nm, and its place is only rough.", "r²SCAN puts the filled d bands of Cu too high, so any transitions from them begin too low, in a true metal by some tenths of an eV. These are the figures of the magnetic order that is given, and can change much with that order. The plasma energy and colour can be far off if the moments are false.", "The lowest plasmon is taken as the first energy at which ε₁ rises through zero with an ε₂ under 2, or under 5 if that zero is sharp.", "The remaining notes are on the crystal's structure and ground state.", "r²SCAN can give a metal moments that are too large, or that the real one lacks, and can choose the wrong order."], "values": {"unscreened_plasma_energy_of_free_electrons_eV": 5.53, "lowest_plasmon_eV": null, "interband_onset_eV": null, "reflectance_percent": {"450 nm": 47, "550 nm": 55, "633 nm": 62, "650 nm": 63}, "permittivity_at_633_nm": {"ε1": -8.0, "ε2": 17}, "dip_in_reflectance": {"wavelength_nm": 440, "reflectance_percent": 47}, "interband_ε2": {"0.5 eV": 18, "0.75 eV": 43, "1 eV": 36, "1.25 eV": 30, "1.5 eV": 26, "2 eV": 16, "3 eV": 13, "5 eV": 6.3}, "plasmonic_quality_−ε1/ε2_at_633_nm": 0.46, "colour_CIELAB": {"L*": 80, "a*": 2, "b*": 8, "C*": 8}, "sunlight_absorbed_by_an_opaque_piece_percent": 38, "daylight_through_a_10_nm_film_percent": 29, "absorption_of_a_small_sphere_in_water_um2_per_um3": {"400 to 700 nm": 18, "700 to 1350 nm": 4.8}, "mean_interband_ε2_from_800_to_2500_nm": 33}, "structure": {"cell": {"a": 6.08}, "sites": [["Mn", "4a", 0, 0, 0], ["Pd", "8c", 0.25, 0.25, 0.25], ["Cu", "4b", 0.5, 0.5, 0.5]], "relaxed_in": "r²SCAN", "starting_structure": "a calculated one from the Open Quantum Materials Database"}, "ground_state": {"method": "r²SCAN", "program": "dft", "energy_above_hull_meV_per_atom": 14, "magnetic_order": "ferromagnetic"}, "notes_on_the_results": {"notes": ["The mean ε₁ first rises through zero at 7.75 eV, but with an ε₂ of 2.1 that is too damped to count as a plasmon. With such a loss a zero counts only if its width is under a fifth of its energy, and this one's width is 2.77 eV. The mean ε has no plasmon up to 24 eV.", "Up to 8 eV, the mean ε₂ of the transitions between bands has a local peak of 42 at 0.8 eV. It is already over 1 at 0.3 eV, the lowest energy that is looked at, so no onset is given.", "The absorption of a small sphere of it in water has no strong, clear peak between 0.5 and 5 eV, but rises to 75 μm² per μm³ by 5 eV. The sphere's plasmon needs ε₁ near −3.5 and a small ε₂.", "The remaining notes are on the crystal's structure and ground state.", "The crystal lies 14 meV per atom above another structure of this formula, one from OQMD in space group P4/mmm."]}, "run_times": {"this_property": ["r²SCAN single point with independent-particle optics (4 atoms, 16×16×16 k-mesh, 72 bands, k·p interpolation between the k-points, spin-polarised): 48 s on 4 vCPUs (AMD EPYC)."]}}